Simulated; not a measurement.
{"formula": "FeSe", "space_group": "P4/nmm", "property": "magnetic ordering temperature, exchange couplings and magnons", "method": {"name": "r²SCAN linear response, with a classical Monte Carlo", "program": "The DFT code and UppASD 6.0.2", "known_error": "On insulators it came within a fifth of the measured ordering temperature for 10 of 16 in our first test, but within a quarter for only 3 of 11 in a second, where it gave 0.5 to 5 times the measured one."}, "notes": ["The spins are turned slightly, with all the electrons free to relax, and the energy is mapped on E = −Σ J e·e over pairs of unit vectors, so a positive J favours parallel spins.", "The response is on a k-mesh of 216 points, with 92 empty bands and a smearing of 0.05 eV.", "The Curie–Weiss temperature is much rougher than an ordering temperature, and can have the wrong sign where couplings compete.", "With the same couplings, quantum spins S would have mean-field and Curie–Weiss temperatures (S + 1)/S times as large as these classical ones.", "For Cr, Mn, Fe and Ni, r²SCAN's couplings are about 1.1 to 1.7 times too strong (judging by Alaei et al., arXiv:2504.15764). Classical spins order too low, which partly hides that in the temperature.", "The remaining notes are on the crystal's structure and ground state.", "In square sheets of Fe in tetrahedra, r²SCAN gives moments that are too large, and often a gap. Real crystals with such sheets are mostly metals, with smaller moments or, as in FeSe and LiFeAs, no magnetic order.", "r²SCAN+rVV10 can choose the wrong magnetic order, or give one to a crystal that really has none."], "caution": "Some of these results are doubtful; see the notes after them.", "structure": {"origin_choice": 2, "cell": {"a": 3.91, "c": 5.496}, "sites": [["Fe", "2a", 0.75, 0.25, 0], ["Se", "2c", 0.25, 0.25, 0.2609]], "relaxed_in": "r²SCAN+rVV10", "starting_structure": "a measured one from the Crystallography Open Database"}, "values": {"neel_temperature_K": null}, "measured": ["Measurements find no magnetic order (in the orthorhombic phase below about 87 K; quoted by Jiao et al., Scientific Reports, 2017)."], "ground_state": {"method": "r²SCAN+rVV10", "program": "dft", "energy_above_hull_meV_per_atom": 0, "magnetic_order": "antiferromagnetic"}, "notes_on_the_results": {"notes": ["None of the figures below is given as a value, since r²SCAN gives its sheets of Fe a gap and moments that are probably false, and with those it orders FeTe at ten times its measured temperature.", "In this calculation it is an insulator. Its spins are Fe 3.35 μB, with what they induce around them.", "The chief couplings in meV, each with the first atom's number of such neighbours and how their spins lie: Fe–Fe −96.8 (2 at 2.76 Å, opposed), +24.4 (2 at 2.76 Å, parallel), −29.2 (4 at 3.91 Å, opposed), −2.6 (4 at 6.18 Å, opposed), +1.8 (4 at 6.18 Å, parallel), −0.44 (4 at 7.80 Å, opposed), −0.14 (4 at 7.80 Å, opposed).", "All of one atom's couplings add up to: Fe +385 meV. In such a sum each counts as positive where it favours this order. The model fades them out between 7 and 14 Å, and each sum is of the faded ones, though the chief couplings are given whole. Pairs that the crystal's symmetry relates have different couplings in this order, which no Heisenberg model would give. The order also strains the cell, so the pairs' lengths differ from those listed by up to 0.10 Å. The couplings are therefore averaged for all but the magnons, and then add up to: Fe +124 meV. In the model, parallel spins lie 194 meV per spin above this order, with the structure held.", "This order isn't quite stable in the model, but cooling it in UppASD finds nothing that is lower by a thousandth of its energy.", "In a classical Monte Carlo (UppASD) it orders at 244 K, against 481 K in mean field. Couplings that oppose this order cancel 38% of those that favour it. The Monte Carlo's figure is sensitive to errors in that share. The Curie–Weiss temperature is −1020 K.", "Magnons, by UppASD's linear spin-wave theory without anisotropy: their band is 258 meV wide, and long waves travel at 89 km/s in the fastest direction and 16 in the slowest.", "The remaining notes are on the crystal's structure and ground state.", "Its volume ends 7% larger than in the measured structure from which it began, which is beyond the usual error.", "Only estimates put some other structures of this formula higher, so one may still be lower. They rest partly on a stored DFT result in the DFT code's r²SCAN, shifted by a fit to the scale of the DFT code's r²SCAN+rVV10, and partly on structures that a learned potential relaxed, and DFT didn't.", "In its magnetic order, a distortion strains the crystal by up to 2.6%, which is averaged out in the structure that is given."]}, "run_times": {"this_property": ["r²SCAN single point (8 atoms, 96 k-points, spin-polarised, light settings): 11 s on 4 vCPUs (AMD EPYC).", "r²SCAN single point with exchange couplings (8 atoms, 6×6×6 k-mesh, spin-polarised): 11 min on 16 vCPUs (Intel Xeon).", "UppASD, classical Heisenberg Monte Carlo temperature scan with the model's ground state and spin waves (4 spins and 572 couplings per cell, supercells of some thousands of spins): 23 s on 16 vCPUs (AMD EPYC).", "Together these used 3.0 vCPU-hours."]}}